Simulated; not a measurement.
{"formula": "BaCu2Ge", "space_group": "Pmmn", "property": "band gap", "method": {"name": "HSE06, without phonons or spin–orbit coupling", "program": "dft", "known_error": "In our tests HSE06 closed several narrow gaps, of up to 0.3 eV, and an optical one of 0.75 eV. A zero can also be false where the real crystal has a lower symmetry."}, "structure": {"origin_choice": 2, "cell": {"a": 4.26, "b": 6.664, "c": 6.137}, "sites": [["Ba", "2a", 0.25, 0.25, 0.1061], ["Cu", "4e", 0.25, 0.0599, 0.5732], ["Ge", "2b", 0.25, 0.75, 0.3329]], "relaxed_in": "r²SCAN", "starting_structure": "a calculated one from the Alexandria database"}, "values": {"band_gap_eV": 0.0}, "ground_state": {"method": "r²SCAN", "program": "dft", "energy_above_hull_meV_per_atom": 60, "band_gap_eV": 0.0, "magnetic_order": "none"}, "run_times": {"this_property": ["HSE06 single point with band energies (8 atoms, 108 k-points, bands at 9 k-points): 1.9 min on 16 vCPUs (AMD EPYC)."]}}